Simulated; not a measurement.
{"formula": "Y3GeTe2", "space_group": "C2/m", "property": "band gap", "method": {"name": "HSE06, without phonons or spin–orbit coupling, but for the values that name the coupling", "program": "dft", "known_error": "In our tests HSE06 closed several narrow gaps, of up to 0.3 eV, and an optical one of 0.75 eV. A zero can also be false where the real crystal has a lower symmetry."}, "notes": ["The calculation keeps the crystal's symmetry, so it could miss a gap that needs orbitals or charges to order, or atoms to pair."], "caution": "The crystal's structure or ground state is in some doubt; see the notes after the results.", "values": {"band_gap_eV": 0.0, "band_gap_with_spin_orbit_eV": 0.0}, "structure": {"cell": {"a": 7.407, "b": 12.821, "c": 7.472, "beta": 109.29}, "sites": [["Y", "4i", 0.2793, 0, 0.7772], ["Y", "8j", 0.247, 0.3234, 0.7724], ["Ge", "4g", 0, 0.3322, 0], ["Te", "2a", 0, 0, 0], ["Te", "2d", 0, 0.5, 0.5], ["Te", "4h", 0, 0.16, 0.5]], "relaxed_in": "r²SCAN+rVV10", "starting_structure": "a guess, made by putting other elements into another crystal's structure, and relaxing or resizing it with learned potentials"}, "ground_state": {"method": "r²SCAN+rVV10", "program": "dft", "energy_above_hull_meV_per_atom": 0, "band_gap_eV": 0.0, "band_gap_with_spin_orbit_eV": 0.0, "magnetic_order": "none"}, "notes_on_the_results": {"notes": ["When HSE06 is made self-consistent with spin–orbit coupling, there is still no gap.", "The remaining notes are on the crystal's structure and ground state.", "Learned potentials relaxed some other structures of this formula and put them higher, and DFT didn't calculate them, so one may still be lower."]}, "run_times": {"this_property": ["HSE06 single point with band energies (12 atoms, 60 k-points, bands at 6 k-points): 39 s on 16 vCPUs (AMD EPYC).", "r²SCAN+SOC single point with band energies (12 atoms, 84 k-points, with a search for the band edges over many further k-points): 30 s on 16 vCPUs (AMD EPYC).", "HSE06+SOC single point with band energies (12 atoms, 60 k-points, bands at 4 k-points): 7.1 min on 16 vCPUs (AMD EPYC).", "r²SCAN single point (12 atoms, 3×3×3 k-mesh): 10 s on 4 vCPUs (AMD EPYC).", "r²SCAN single point (12 atoms, 256 k-points): 14 s on 16 vCPUs (AMD EPYC).", "r²SCAN single point with band energies (12 atoms, 135 k-points, bands at 211 k-points): 19 s on 16 vCPUs (AMD EPYC).", "Together these used 2.3 vCPU-hours."]}}